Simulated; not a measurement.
{"film": "amorphous In–Ga–Zn oxide (In:Ga:Zn = 1:2:1)", "defect": "one H in an oxygen vacancy", "method": "Plane-wave PAW DFT in VASP 6.6.1, with the potentials In_d, Ga_d_GW, Zn, O and H, at 450 eV, in a periodic amorphous cell of about 72 metal atoms, made self-consistent at the one k-point (¼, ¼, ¼). Each run begins with a rough one in PBEsol, which in a charged cell gives a BRMIX warning, as it starts from neutral atoms. Every run is a single point at a structure that r²SCAN relaxed in our DFT code, in a cell that a learned potential had quenched. A defect's structure is a minimum from a search about one site. It needn't be the lowest there, nor its charge the stable one. The cell has one defect for about 100 O, and a uniform background cancels any charge. Its O are matched to the perfect film's by the least movement, which also names any vacant site, and a distance from the defect is from the nearest of that site and its H. r²SCAN and LAK are meta-GGAs, and HSE06 is a screened hybrid. A shift is a core electron's binding energy, as XPS sees it, less its element's mean in the perfect cell. An initial-state shift has no hole, and is that of the depth of r²SCAN's 1s level, for the metals too. A shift with the hole comes from the cost in total energy of taking an electron from one atom's O 1s, In 3d, Ga 2p or Zn 2p shell and out of the cell, while the valence electrons relax, without spin, and the atoms and the other core electrons are held. That cost less the 1s level's depth is set against its mean over eight O, or two atoms of that metal, drawn at random from the perfect cell, and the difference is added to the initial-state shift. A defect's cell is aligned with the perfect one on the levels of the half of the atoms that lie furthest from the defect. The atoms described are any hydroxyl's O, the nearest metal to any H on metal and, where electrons are trapped, the nearby metal or pair of metals whose spheres gain most s electrons in r²SCAN. Beside an H, those must also match the metals that hold the electrons in our DFT code. If that leaves no O or no metal, the most changed one is added, which is that within 4 Å whose 1s level the defect moves most, up or down. In, Ga and Zn count as bonded to O within 2.65, 2.35 and 2.5 Å, and to H within 2.45, 2.2 and 2.25, and H to O within 1.3.", "film's_making": "The film is modelled by 8 cubic, periodic and stoichiometric cells of 171 atoms, with no surface and no hydrogen of their own. A learned potential cooled each from a melt, at 10 K/ps from 1,900 to 700 K, at no pressure. r²SCAN relaxed the cells to zero pressure, though a cube keeps a shear stress of about 1 GPa, and aged them: it put a vacancy (neutral, and +2) or a proton at each O, or a hydride beside each metal atom, relaxed, undid that and relaxed again, and kept any form that was over 0.04 eV lower with no O–O or metal–metal bond. A wider search can still find lower ones. A sputtered or ALD film isn't made so, and its structure may differ.", "known_errors": "An initial-state shift can have the wrong sign beside a defect: in our first 450 or so defects, r²SCAN's hole added 0.4 to 1.0 eV at a hydroxyl, and took 0.3 to 1.0 eV from a metal with trapped electrons, 0.2 ± 0.1 from a hydride's metal and 0.1 ± 0.2 from an O beside a vacancy. Beside a charged defect that was alone, with no free carriers, the shifts would be roughly 0.2 eV higher for each positive charge and lower for each negative one, which can be 100% of them, and that isn't added. The few drawn atoms leave the zero of the shifts with a hole unsure by about 0.04 eV, or 8% of a shift of 0.5 eV. In five defects' cells, a cutoff of 600 eV or four k-points moved r²SCAN's shifts by at most 0.01 eV, or 2% of their mean size. Between gases, such shifts were within about 5% of those of PySCF with all electrons, though each metal had only two or three gases. No larger cell was tried, and no second code has repeated a film.", "lab_check": "Against hydroxyls' measured O 1s shifts in eight crystalline hydroxides and oxyhydroxides, r²SCAN's were 14% (0.16 eV) off on average, mostly too small, which passes our bar of 25%. LAK's and HSE06's were 12% off. In amorphous InGaZnO₄, ZnGa₂O₄ and ZnAl₂O₄, seven separations of O 1s from a metal's line, less the same in that metal's own oxide, were 92% (0.23 eV) off in r²SCAN, which misses that bar, though the sources themselves scatter by 0.1 to 0.3 eV. The shifts of metal–metal bonds in GaSe and InSe had the right sign and were 33% too small, but are too few for a test. No shift at a vacancy or a hydride was checked.", "series": "XPS shifts: single H atoms in oxygen vacancies in amorphous In–Ga–Zn oxide (In:Ga:Zn = 1:2:1)", "cell": {"name": "cell 6, site 161", "atoms_with_no_defect": "In18 Ga36 Zn18 O99", "side_Å": 13.02, "film's_density_g/cm³": 5.66}, "charge": "−1", "hydrogen_is": "H on metal", "metals_about_the_vacant_site_in_the_perfect_film": "InGaZn", "atoms_within_4_Å_of_the_defect_or_described_below,_by_their_numbers_in_this_cell,_xyz_in_Å": "the vacant site: 1.07 0.56 0.04; H 170: 0.00 0.00 0.00; Ga 32: -0.82 1.24 -0.56; In 15: 2.68 0.87 0.16; Zn 59: 0.72 -0.16 1.78; O 72: 2.85 -0.95 -1.17; O 74: -2.54 0.85 0.24; O 85: -1.02 -0.87 2.42; O 102: -1.47 0.60 -2.28; O 96: 0.31 2.53 -1.85; O 79: 0.79 1.42 2.85; O 78: -0.85 2.88 0.47; Ga 18: 0.42 2.91 1.91; O 80: 3.23 1.96 -1.69; O 161: 0.23 -1.84 -2.51; Zn 62: -2.64 -0.71 -1.63; O 142: 1.99 -1.51 2.37; Ga 37: 1.79 1.93 -2.86; Ga 20: 1.99 -1.39 -2.72; O 143: 1.55 3.98 0.90; O 92: 4.10 0.46 1.93; Ga 23: -1.43 -2.66 2.14; O 94: 1.59 0.24 -3.62; O 131: -2.79 -2.59 0.91", "about_this_form": ["A wider search in r²SCAN has since found a lower form at this site and charge.", "In r²SCAN this form's highest filled level lies over the conduction edge or within 0.3 eV of it, so in a larger cell the band may take its electrons.", "Its H is bonded as at charge +1, and metals nearby trap the two further electrons. Except in Ga-rich films with no In, such forms nearly always lie over their site's form at +1 in HSE06, even with the Fermi level at the conduction edge.", "The film doesn't go back once this defect is undone, so its changes include a lasting rearrangement."], "atoms": [{"line": "O 1s of atom 92", "is": "the most changed O within 4 Å", "neighbours_(and_how_many_O_each_metal_has)": "Ga at 1.81 Å (4 O), Ga at 1.85 Å (4 O), In at 2.31 Å (3 O)", "from_the_defect_Å": 3.57, "in_the_perfect_film": "Ga at 1.85 Å (4 O), Ga at 1.90 Å (4 O), In at 2.10 Å (5 O)", "moved_from_there_Å": 0.4, "initial-state_shift_in_r²SCAN_eV": -0.2, "of_which_the_change_from_the_perfect_film_eV": -0.8, "shift_with_the_hole_eV": {"r²SCAN": -0.31, "LAK": -0.34, "HSE06": -0.35}}, {"line": "Ga 2p of atom 32", "is": "the nearest metal to an H on metal", "neighbours": "O at 1.93, 1.94, 1.95 and 2.14 Å; H at 1.59 Å; nearest metal Zn at 2.88 Å", "from_the_defect_Å": 1.59, "in_the_perfect_film": "O at 1.85, 1.92, 1.94, 2.05 and 2.14 Å; nearest metal Zn at 2.89 Å", "moved_from_there_Å": 0.37, "initial-state_shift_in_r²SCAN_eV": 0.46, "of_which_the_change_from_the_perfect_film_eV": 0.19, "shift_with_the_hole_eV": {"r²SCAN": 0.05, "LAK": 0.08, "HSE06": 0.01}}, {"line": "In 3d of atom 15", "is": "a metal with a share of the trapped electrons", "neighbours": "O at 2.21, 2.26 and 2.31 Å; nearest metal Zn at 2.75 Å", "from_the_defect_Å": 1.64, "in_the_perfect_film": "O at 2.07, 2.08, 2.10, 2.27 and 2.39 Å; nearest metal Ga at 3.23 Å", "moved_from_there_Å": 0.86, "s_electrons_gained_in_r²SCAN": 0.37, "initial-state_shift_in_r²SCAN_eV": 0.04, "of_which_the_change_from_the_perfect_film_eV": -0.61, "shift_with_the_hole_eV": {"r²SCAN": -0.58, "LAK": -0.58, "HSE06": -0.67}}], "other_atoms_within_4_Å": {"columns": "the atom (and its neighbours), its distance from the defect in Å, its initial-state shift in r²SCAN, and the change in that from the perfect film, in eV", "rows": ["Zn 59 (3 O and 1 H, was 4 O) 1.91 0.52 0.97", "O 72 (InGaZn) 2.63 -0.23 -0.48", "O 74 (In2GaZn) 2.69 -0.25 -0.13", "O 85 (Ga2Zn) 2.76 0.24 0.08", "O 102 (InGaZn2) 2.78 0.30 0.17", "O 96 (InGa2Zn) 2.84 0.43 0.15", "O 79 (GaZn2) 2.95 -0.21 0.15", "O 78 (In2Ga2) 3.04 0.28 0.08", "Ga 18 (4 O) 3.07 -0.13 0.05", "O 80 (InGa2) 3.10 0.14 -0.43", "O 161 (InGa2) 3.12 -0.08 0.08", "Zn 62 (4 O) 3.18 0.69 0.37", "O 142 (Ga2Zn) 3.25 0.16 0.02", "Ga 37 (4 O) 3.30 -0.05 -0.05", "Ga 20 (4 O) 3.50 -0.14 -0.06", "O 143 (InGa2) 3.57 0.08 0.08", "Ga 23 (4 O) 3.70 0.10 0.00", "O 94 (InGa2) 3.71 0.24 -0.04", "O 131 (In3Ga) 3.92 -0.01 -0.01"]}, "initial-state_shifts_in_r²SCAN_of_the_cell's_98_O": {"mean_change_from_the_perfect_film_of_the_14_within_4_Å_eV": -0.08, "greatest_eV": {"here": 1.04, "at_the_same_sites_in_the_perfect_film": 1.08}, "number_over_+0.8_eV": {"here": 2, "at_the_same_sites_in_the_perfect_film": 3}}, "rough_addition_to_the_shifts_beside_the_defect_if_it_were_alone,_with_no_background_or_free_carriers,_as_a_point_charge_in_the_film's_calculated_static_permittivity_eV": -0.21, "mean_seconds_for_one_hole_on_16_vCPUs,_with_the_last_two_starting_from_r²SCAN's_orbitals": {"the start in PBEsol": 247, "r²SCAN": 464, "LAK": 470, "HSE06": 2730}, "run_times": ["r²SCAN ground state, with core levels and field gradients, in VASP, 2 runs (171 atoms): 1,239 to 1,251 s each on 16 vCPUs (AMD EPYC).", "single points with a core hole in r²SCAN, then LAK, then HSE06, in VASP, 3 runs (171 atoms): 3,264 to 4,515 s each on 16 vCPUs (AMD EPYC, Intel Xeon).", "LAK ground state, with core levels and field gradients, in VASP (171 atoms): 903 s on 16 vCPUs (Intel Xeon).", "HSE06 ground state, with core levels and field gradients, in VASP (171 atoms): 3,355 s on 16 vCPUs (AMD EPYC)."]}